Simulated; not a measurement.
{"formula": "K3Ti2Br9", "space_group": "P2_1", "property": "electric field gradients and quadrupole couplings", "method": {"name": "r²SCAN+U+rVV10 (U = 1.4 eV on Ti)", "program": "dft", "known_error": "In our tests on 74 crystals, none a known magnet or with a U, 83 quadrupole couplings lay typically 10% from the measured ones, but small ones can be far off, and in four salts with nearly degenerate d orbitals Fe's Mössbauer splittings were mostly 1.6 to 3 times too large."}, "notes": ["The gradients are for atoms at rest. Vzz is the tensor's principal value of largest size. A coupling is the size of eQVzz/h, for the isotope's tabulated quadrupole moment Q (Stone, IAEA, INDC(NDS)-0833, 2021). A site's number counts its element's sites in the structure's order.", "The gradients are those of the magnetic state, whose order, uneven filling of the orbitals or slight distortion can give a site a gradient or an asymmetry that the structure's symmetry forbids. Where it makes a site's atoms differ, the largest is given. An NQR line leaves out the hyperfine field of that order, which would split it.", "The remaining notes are on the crystal's structure and ground state.", "In our tests on five chlorides and bromides, the gap in r²SCAN with a U was up to 1.5 eV too narrow.", "r²SCAN+U+rVV10 can choose the wrong magnetic order, or give one to a crystal that really has none.", "A U can give moments to a compound with one d electron that really has none, as it does the metal SrVO₃, and VO₂, whose ions really pair.", "With a U, an order of the d orbitals can distort a crystal far more than it really does."], "caution": "Some of these results are doubtful; see the notes after them.", "structure": {"cell": {"a": 7.334, "b": 18.36, "c": 7.378, "beta": 119.69}, "sites": [["K", "2a", 0.0079, 0, 0.0069], ["K", "2a", 0.3249, 0.6886, 0.7046], ["K", "2a", 0.3406, 0.3124, 0.628], ["Ti", "2a", 0.3404, 0.9092, 0.6916], ["Ti", "2a", 0.3459, 0.0923, 0.6537], ["Br", "2a", 0.0192, 0.0033, 0.5577], ["Br", "2a", 0.1185, 0.8333, 0.3768], ["Br", "2a", 0.1311, 0.1601, 0.3114], ["Br", "2a", 0.2258, 0.8419, 0.9197], ["Br", "2a", 0.2276, 0.1713, 0.8505], ["Br", "2a", 0.3222, 0.6596, 0.2524], ["Br", "2a", 0.3278, 0.338, 0.1771], ["Br", "2a", 0.4551, 0.508, 0.0047], ["Br", "2a", 0.4563, 0.9911, 0.4641]], "relaxed_in": "r²SCAN+U+rVV10 (U = 1.4 eV on Ti)", "starting_structure": "a calculated one from the Materials Cloud three-dimensional crystals database, as copied in the data set Massive Atomic Diversity"}, "values": {"sites": {"K1": {"Vzz_1e21_V_per_m2": 0.45, "asymmetry": 0.99, "isotope": "39K", "quadrupole_coupling_size_MHz": 0.65, "highest_NQR_line_MHz": 0.375}, "K2": {"Vzz_1e21_V_per_m2": 0.76, "asymmetry": 0.33, "isotope": "39K", "quadrupole_coupling_size_MHz": 1.1, "highest_NQR_line_MHz": 0.561}, "K3": {"Vzz_1e21_V_per_m2": 0.85, "asymmetry": 0.38, "isotope": "39K", "quadrupole_coupling_size_MHz": 1.24, "highest_NQR_line_MHz": 0.635}, "Ti1": {"Vzz_1e21_V_per_m2": 7.67, "asymmetry": 0.4, "isotope": "49Ti", "quadrupole_coupling_size_MHz": 45.8, "highest_NQR_line_MHz": 9.66}, "Ti2": {"Vzz_1e21_V_per_m2": 7.6, "asymmetry": 0.45, "isotope": "49Ti", "quadrupole_coupling_size_MHz": 45.4, "highest_NQR_line_MHz": 9.53}, "Br1": {"Vzz_1e21_V_per_m2": -14.3, "asymmetry": 0.45, "Vzz_axis": "at 88° to its shortest bond (to Ti)", "isotope": "79Br", "quadrupole_coupling_size_MHz": 107, "highest_NQR_line_MHz": 55.3}, "Br2": {"Vzz_1e21_V_per_m2": 14.2, "asymmetry": 0.29, "Vzz_axis": "towards a neighbouring Ti", "isotope": "79Br", "quadrupole_coupling_size_MHz": 106, "highest_NQR_line_MHz": 53.7}, "Br3": {"Vzz_1e21_V_per_m2": 13.6, "asymmetry": 0.34, "Vzz_axis": "towards a neighbouring Ti", "isotope": "79Br", "quadrupole_coupling_size_MHz": 102, "highest_NQR_line_MHz": 51.9}, "Br4": {"Vzz_1e21_V_per_m2": 13.8, "asymmetry": 0.31, "Vzz_axis": "towards a neighbouring Ti", "isotope": "79Br", "quadrupole_coupling_size_MHz": 103, "highest_NQR_line_MHz": 52.5}, "Br5": {"Vzz_1e21_V_per_m2": 14.3, "asymmetry": 0.3, "Vzz_axis": "towards a neighbouring Ti", "isotope": "79Br", "quadrupole_coupling_size_MHz": 107, "highest_NQR_line_MHz": 54.2}, "Br6": {"Vzz_1e21_V_per_m2": 13.8, "asymmetry": 0.17, "Vzz_axis": "towards a neighbouring Ti", "isotope": "79Br", "quadrupole_coupling_size_MHz": 103, "highest_NQR_line_MHz": 51.9}, "Br7": {"Vzz_1e21_V_per_m2": 13.8, "asymmetry": 0.38, "Vzz_axis": "towards a neighbouring Ti", "isotope": "79Br", "quadrupole_coupling_size_MHz": 103, "highest_NQR_line_MHz": 52.7}, "Br8": {"Vzz_1e21_V_per_m2": -13.2, "asymmetry": 0.52, "Vzz_axis": "at 89° to its shortest bond (to Ti)", "isotope": "79Br", "quadrupole_coupling_size_MHz": 98.3, "highest_NQR_line_MHz": 51.3}, "Br9": {"Vzz_1e21_V_per_m2": -13.4, "asymmetry": 0.52, "Vzz_axis": "at 90° to its shortest bond (to Ti)", "isotope": "79Br", "quadrupole_coupling_size_MHz": 100, "highest_NQR_line_MHz": 52.2}}}, "ground_state": {"method": "r²SCAN+U+rVV10", "program": "dft", "energy_above_hull_meV_per_atom": 0, "magnetic_order": "antiferromagnetic"}, "notes_on_the_results": {"notes": ["By Löwdin's projections, Br1's p orbital along the axis of Vzz holds 1.92 electrons, and the two across it 1.79 each on average; Br2's p orbital along the axis of Vzz holds 1.72 electrons, and the two across it 1.89 each on average; Br5's p orbital along the axis of Vzz holds 1.72 electrons, and the two across it 1.89 each on average. These counts move charge from anions to cations, so they compare only between sites with like neighbours, and to about 0.03 electron. In our tests an imbalance of under 0.2 electron followed the gradient poorly.", "Where the asymmetry is near 1, Vzz's sign and axis say little.", "The remaining notes are on the crystal's structure and ground state.", "The crystal's relaxation began in space group P6_3/m with 28 atoms in the primitive cell, and didn't keep that symmetry.", "The electrons with a U may settle in several states, and this is the lowest that a search found in this cell."]}, "run_times": {"this_property": ["r²SCAN+U+rVV10 single point with electric field gradients (28 atoms, 42 k-points, spin-polarised): 3.0 min on 16 vCPUs (AMD EPYC).", "r²SCAN+U+rVV10 single point (28 atoms, 42 k-points, spin-polarised): 3.4 min on 16 vCPUs (AMD EPYC).", "Together these used 1.7 vCPU-hours."]}}